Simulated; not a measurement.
{"formula": "HoIn", "space_group": "Pm-3m", "property": "Bader charges", "method": {"name": "r²SCAN, with Bader's analysis of the density", "program": "our DFT code", "known_error": "In our tests on ten compounds of lanthanides with 4f in the core, our DFT code's charge on the lanthanide was 0.03 to 0.08 e higher than VASP's, and no other element's differed by more."}, "notes": ["A Bader charge is not an oxidation state: in a salt it's usually smaller, and in an alloy it also counts how the atoms share the space.", "Our own script averages the atoms' charges, and gives any maximum of the density on a bond between two like atoms of a non-metal or metalloid to those atoms.", "Electrons between the atoms, as in an electride, count as an atom's unless the density has a maximum there.", "The remaining notes are on the crystal's structure and ground state.", "A real form can lie above another if it is made at high pressure or temperature. DFT can also misrank two forms, as r²SCAN puts rutile above anatase, and hcp Co above bcc.", "Ho is calculated as trivalent, with its 4f electrons held in the core, so their moment and levels are left out. Its PAW file is pslibrary's, regenerated with an added f projector that was set by agreement with VASP."], "structure": {"cell": {"a": 3.72}, "sites": [["Ho", "1a", 0, 0, 0], ["In", "1b", 0.5, 0.5, 0.5]], "relaxed_in": "r²SCAN", "starting_structure": "a measured one from the Crystallography Open Database"}, "values": {"mean_charges_e": {"Ho": 1.27, "In": -1.27}, "mean_basin_volumes_Å3": {"Ho": 19.4, "In": 32.0}}, "ground_state": {"method": "r²SCAN", "program": "our DFT code", "energy_above_hull_meV_per_atom": 12, "magnetic_order_without_4f_moments": "none"}, "notes_on_the_results": {"notes": ["The remaining notes are on the crystal's structure and ground state.", "The crystal lies 12 meV per atom above another structure of this formula, one built by analogy with a form of YIn, in space group P4/mmm."]}, "run_times": {"this_property": ["Our DFT code, r²SCAN single point with Bader charges (2 atoms, 4,394 k-points): 6 s on 4 vCPUs (AMD EPYC)."]}}